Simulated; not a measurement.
{"formula": "ZnCr2S4", "space_group": "Fd-3m", "property": "the elastic constants, and the bulk, shear and Young's moduli", "method": {"name": "small strains, starting from the crystal as relaxed in vdW-DF-cx", "program": "VASP 6.6.1", "run_in": "vdW-DF-cx", "as_run": ["VASP strained the relaxed crystal, in vdW-DF-cx."], "in_general": "The cell is strained slightly along each independent direction, its atoms are relaxed, and the elastic constants are read from the stresses, in the ground state's own method and magnetic order. The moduli are Hill's means for a dense polycrystal at 0 K. They say how a perfect crystal gives at first, and nothing of when it yields or breaks. Our DFT code, VASP or ABINIT gives the forces and stresses, and our own scripts fit the constants to them. Outside our DFT code they also relax the atoms, and they correct VASP's stress for its cutoff."}, "notes": ["VASP strained the relaxed crystal, in vdW-DF-cx."], "structure": {"origin_choice": 2, "cell": {"a": 9.899}, "sites": [["Zn", "8a", 0.125, 0.125, 0.125], ["Cr", "16d", 0.5, 0.5, 0.5], ["S", "32e", 0.2597, 0.2597, 0.2597]], "relaxed_in": "vdW-DF-cx", "starting_structure": "a measured one from the Crystallography Open Database"}, "values": {"bulk_modulus_in_GPa": 94, "shear_modulus_in_GPa": 39, "Young's_modulus_in_GPa": 102}, "notes_on_the_results": {"notes": ["Elastic constants in GPa (atoms relaxed under strains of about 1%, averaged over magnetic domains): C₁₁ = 137, C₁₂ = 72.9, C₄₄ = 44.1.", "A polycrystal, by Hill's mean: bulk modulus 94.2 GPa, shear modulus 38.7 GPa, Young's modulus 102 GPa, Poisson's ratio 0.32."]}, "run_times": {"this_calculation": ["The learned potential PET-OMat, finite-difference Hessian to precondition DFT's relaxation, 5 runs (28 atoms): 9 to 10 s each on 4 vCPUs (Intel Xeon), summing to 49 s.", "VASP, vdW-DF-cx relaxation in a fixed cell for the elastic constants, 5 runs (28 atoms, 108 k-points, spin-polarised): from 15 min (2 steps) to 45 min (4 steps) on 32 vCPUs, summing to 2.6 h.", "Together these used 85 vCPU-hours."]}}